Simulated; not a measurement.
{"formula": "InSiTe3", "space_group": "P-31m", "property": "orbital make-up of the electronic states", "method": {"name": "r²SCAN+rVV10, with Löwdin's projections of the states", "program": "our DFT code", "known_error": "In our tests on 61 crystals, our DFT code and VASP agreed within 0.05 eV on a centre and 1 point on a share nine times in ten, but another choice of orbitals often changes a share by 10 to 60% of itself, and typically moves a centre by 0.1 eV, or by 0.3 for an early metal's d and 0.7 for a metal's p."}, "notes": ["Our DFT code projects the states on free atoms' orbitals, made orthogonal by Löwdin's method, and our own script averages over energy, so counts and shares are approximate.", "A shell's centre is the mean energy of the middle 80% of its filled states, over all its element's atoms, and its marks are the means around their 10% and 90% points. Its count includes its share of the bonds, so a formally empty shell has one too.", "Energies are from the valence-band top, and states are counted down to −17 eV. A shell may have gaps between its marks, so its centre is a mean and needn't be a level. Weight in a distant band can pull a mark far out, and the centre too.", "The shares of the highest filled and the lowest empty state are means over any states that are degenerate with them. Those within 0.3 eV can differ, since a flatter band nearby can outweigh that state.", "The rest of the states lies in shells that aren't named, such as most elements' outer s, or in no orbital, as between the atoms.", "These states are calculated without spin–orbit coupling, which would split In 5p and Te 5p.", "The remaining notes are on the crystal's structure and ground state.", "Without spin–orbit coupling, a narrow gap in r²SCAN+rVV10 of a compound of Sb, Te, Hg or Tl can be too wide as well as too narrow.", "With spin–orbit coupling a gap in r²SCAN+rVV10 is usually too narrow, so it needn't be nearer the real one than the gap without."], "structure": {"cell": {"a": 7.077, "c": 7.213}, "sites": [["In", "2c", "1/3", "2/3", 0], ["Si", "2e", 0, 0, 0.1602], ["Te", "6k", 0.3388, 0, 0.2626]], "relaxed_in": "r²SCAN+rVV10", "starting_structure": "a calculated one from the Materials Project"}, "values": {"filled_shells": {"In 5s": {"electrons_per_atom": 1.1, "centre_eV": -5.58, "lower_mark_eV": -10.1, "upper_mark_eV": -2.9}, "In 5p": {"electrons_per_atom": 1.8, "centre_eV": null, "lower_mark_eV": null, "upper_mark_eV": -1.3}, "Si 3p": {"electrons_per_atom": 2.6, "centre_eV": null, "lower_mark_eV": null, "upper_mark_eV": -1.7}, "Te 5s": {"electrons_per_atom": 1.8, "centre_eV": -10.71, "lower_mark_eV": -12.2, "upper_mark_eV": -5.4}, "Te 5p": {"electrons_per_atom": 4.2, "centre_eV": -2.29, "lower_mark_eV": -5.3, "upper_mark_eV": -0.5}}, "shares_within_0.3_eV_of_the_valence_band_top_percent": {"Te 5p": 94, "Si 3p": 2, "In 5p": 1, "the rest": 3}, "shares_within_0.3_eV_of_the_conduction_band_bottom_percent": {"Te 5p": 47, "In 5s": 40, "Si 3p": 4, "In 5p": 2, "Te 5s": 2, "the rest": 6}, "shares_of_the_highest_filled_state_percent": {"Te 5p": 98, "the rest": 1}, "shares_of_the_lowest_empty_state_percent": {"Te 5p": 43, "In 5s": 43, "Si 3p": 5, "Te 5s": 2, "In 5p": 1, "the rest": 6}}, "ground_state": {"method": "r²SCAN+rVV10", "program": "our DFT code", "energy_above_hull_meV_per_atom": 0, "magnetic_order": "none"}, "notes_on_the_results": {"notes": ["Part of In 5p lies far down, among the s bands, which pull its lower mark down to −11.5 eV, and can pull its centre too, which comes out at −4.59 eV, so neither is given as a value.", "Part of Si 3p lies far down, among the s bands, which pull its lower mark down to −11.1 eV, and can pull its centre too, which comes out at −4.58 eV, so neither is given as a value."]}, "run_times": {"this_property": ["Our DFT code, r²SCAN+rVV10 single point with density of states (10 atoms, 100 k-points, 648-point k-mesh for the density of states): 21 s on 16 vCPUs (Intel Xeon)."]}}